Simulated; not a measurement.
{"formula": "Gd4C2Br3", "space_group": "Pnma", "property": "relaxed structure and formation energy", "method": {"name": "r²SCAN", "program": "dft", "known_error": "On oxides and halides in our tests, it missed measured formation enthalpies by 0.07 eV per atom and volumes by 1% on average. Its competing phases and elements may have used any of our builds. Put on one zero, their energies agreed within 0.13 meV per atom in nine of ten, but about one magnetic run in fifty ended in another state."}, "notes": ["A learned potential took the relaxation's first steps, and DFT finished it. No distortion of lower symmetry was looked for, except any that an order of spins or orbitals brings, so the crystal may be unstable against one.", "The hull is built from a list of measured and predicted phases of these elements, in the same method. Most of those were relaxed by a learned potential and then loosely by DFT, which in a few left the potential's cell as it was.", "The states at the Fermi level are averaged over about 0.1 eV.", "A label such as Gd1 counts that element's sites, in the structure's order.", "Our list of phases has no other structure of this formula, so none was compared.", "Without a U, r²SCAN can turn an insulating oxide or halide with moments into a metal.", "r²SCAN can choose the wrong magnetic order in a metal."], "caution": "Some of these results are doubtful; see the notes after them.", "structure": {"cell": {"a": 10.9, "b": 3.737, "c": 20.598}, "sites": [["Gd", "4c", 0.1045, 0.25, 0.1704], ["Gd", "4c", 0.1291, 0.25, 0.7559], ["Gd", "4c", 0.1313, 0.25, 0.9206], ["Gd", "4c", 0.1363, 0.25, 0.3313], ["C", "4c", 0.3713, 0.25, 0.3447], ["C", "4c", 0.3807, 0.25, 0.749], ["Br", "4c", 0.3687, 0.25, 0.142], ["Br", "4c", 0.3699, 0.25, 0.5458], ["Br", "4c", 0.3848, 0.25, 0.9452]], "relaxed_in": "r²SCAN", "before_relaxation": {"source": "a measured one from the Crystallography Open Database", "space_group": "Pnma", "cell": {"a": 10.844, "b": 3.73, "c": 20.361}, "sites": [["Gd", "4c", 0.1038, 0.25, 0.1693], ["Gd", "4c", 0.1306, 0.25, 0.7549], ["Gd", "4c", 0.1328, 0.25, 0.9227], ["Gd", "4c", 0.1336, 0.25, 0.3331], ["C", "4c", 0.3747, 0.25, 0.3452], ["C", "4c", 0.3826, 0.25, 0.7499], ["Br", "4c", 0.3673, 0.25, 0.1404], ["Br", "4c", 0.3696, 0.25, 0.5462], ["Br", "4c", 0.3866, 0.25, 0.9476]]}}, "values": {"formation_energy_eV_per_atom": -1.317, "energy_above_hull_meV_per_atom": 0, "cohesive_energy_eV_per_atom": 5.24, "band_gap_eV": 0.0, "states_at_fermi_level_per_eV_per_atom": 0.19, "unenhanced_sommerfeld_coefficient_mJ_per_K2_per_mol_of_atoms": 0.45, "density_g_per_cm3": 7.07, "volume_Å3_per_atom": 23.31, "magnetic_order": "antiferromagnetic", "kind_of_order_is_decided_in_this_method": false, "net_moment_μB_per_formula_unit": 0.0, "dimensions_of_bonding": 3, "is_polar": false, "nearest_neighbours_Å": {"Gd–C": 2.44, "Gd–Br": 2.81}, "neighbours": {"Gd1": "3 C (2 at 2.48 and 1 at 2.56 Å), 3 Br (1 at 2.94 and 2 at 3.19 Å) and 3 Gd (1 at 3.33 and 2 at 3.50 Å) [GdC₃Br₃ octahedron, angles 72 to 98°]", "Gd2": "4 C (2 at 2.62, 1 at 2.71 and 1 at 2.75 Å), 2 Br at 3.00 Å and 7 Gd at 3.39 to 3.74 Å [GdC₄Br₂ octahedron, angles 77 to 96°]", "Gd3": "2 C at 2.44 Å (100° apart), 4 Br (1 at 2.81, 1 at 2.93 and 2 at 3.19 Å) and 1 Gd at 3.39 Å [GdC₂Br₄ octahedron, uneven bonds, angles 72 to 100°]", "Gd4": "3 C (2 at 2.53 and 1 at 2.58 Å), 3 Br (1 at 2.97 and 2 at 3.01 Å) and 3 Gd (1 at 3.33 and 2 at 3.53 Å) [GdC₃Br₃ octahedron, angles 77 to 98°]", "C1": "6 Gd at 2.44 to 2.62 Å", "C2": "6 Gd at 2.48 to 2.75 Å", "Br1": "4 Gd (1 at 2.94, 1 at 2.97 and 2 at 3.00 Å)", "Br2": "5 Gd (1 at 2.93 and 4 at 3.19 Å)", "Br3": "3 Gd (1 at 2.81 and 2 at 3.01 Å)"}, "lowest_mixture_of_other_formulas": [{"formula": "Gd6C3Br5", "space_group": "C2/m", "share_of_atoms": 0.778, "formation_energy_eV_per_atom": -1.362, "structure_is_by_analogy": true}, {"formula": "Gd2CBr", "space_group": "P6_3/mmc", "share_of_atoms": 0.222, "formation_energy_eV_per_atom": -1.12, "structure_is_from": "the Materials Project"}], "energy_above_that_mixture_meV_per_atom": -10}, "measured": ["Measured at an unlisted temperature: a = 10.844 Å, b = 3.730 Å and c = 20.361 Å (Bauhofer et al., Zeitschrift für anorganische und allgemeine Chemie 621, 1501, 1995; COD 1534877). The relaxed volume is 1.9% larger. In the measured cell, the relaxed fractional coordinates put every atom within 0.06 Å of its measured place.", "Measured: volume 22.88 Å³/atom (diffraction)."], "notes_on_the_results": {"notes": ["Through its 2 to 4 C and 2 to 4 Br, each Gd shares edges with 9 to 11 Gd, and corners with 4 to 6 Gd (Gd–C/Br–Gd 158 to 179°).", "The formation energy is relative to ferromagnetic hcp Gd, graphite and solid Br₂.", "The relaxed crystal is itself among the listed phases, and the Materials Project or the COD lists a sample in its space group.", "The magnetic order is undecided, since the lowest states are too close to rank with confidence."]}, "run_times": {"relaxation_and_ground_state": ["The learned potential PET-OMat, first guess at the structure, which DFT may not use (36 atoms): 10 s on 4 vCPUs (Intel Xeon).", "r²SCAN single point, 93 runs (spin-polarised): from 16 s (36 atoms, 12 k-points) to 7.5 min (144 atoms, 16 k-points, light settings) on 16 vCPUs, summing to 1.9 h.", "r²SCAN relaxation (36 atoms, 48 k-points, spin-polarised, 6 steps): 1.8 min on 16 vCPUs (AMD EPYC).", "r²SCAN single point with band energies (36 atoms, 112 k-points, bands at 90 k-points, spin-polarised): 5.3 min on 16 vCPUs (AMD EPYC).", "Together these used 32 vCPU-hours."]}}